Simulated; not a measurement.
{"formula": "C24H14N2", "space_group": "P2_1", "property": "orbital make-up of the electronic states", "method": {"name": "r²SCAN+rVV10, with Löwdin's projections of the states", "program": "our DFT code", "known_error": "In our tests on 61 crystals, our DFT code and VASP agreed within 0.05 eV on a centre and 1 point on a share nine times in ten, but another choice of orbitals often changes a share by 10 to 60% of itself, and typically moves a centre by 0.1 eV, or by 0.3 for an early metal's d and 0.7 for a metal's p."}, "notes": ["Our DFT code projects the states on free atoms' orbitals, made orthogonal by Löwdin's method, and our own script averages over energy, so counts and shares are approximate.", "A shell's centre is the mean energy of the middle 80% of its filled states, over all its element's atoms, and its marks are the means around their 10% and 90% points. Its count includes its share of the bonds, so a formally empty shell has one too.", "What a shell has below the lowest energy that is counted, as in the 2s bands of N, O and F, is left out, so its count can be short.", "Energies are from the valence-band top, and states are counted down to −12 eV. A shell may have gaps between its marks, so its centre is a mean and needn't be a level. Weight in a distant band can pull a mark far out, and the centre too.", "The shares of the highest filled and the lowest empty state are means over any states that are degenerate with them. Those within 0.3 eV can differ, since a flatter band nearby can outweigh that state.", "The rest of the states lies in shells that aren't named, such as most elements' outer s, or in no orbital, as between the atoms.", "The remaining notes are on the crystal's structure and ground state.", "In a crystal of molecules, the gap in r²SCAN+rVV10 was typically 35 to 45% narrower than by G₀W₀ in our tests."], "values": {"filled_shells": {"C 2p": {"electrons_per_atom": 2.8, "centre_eV": -4.56, "lower_mark_eV": -9.4, "upper_mark_eV": -0.9}, "H 1s": {"electrons_per_atom": 0.7, "centre_eV": -5.95, "lower_mark_eV": -9.6, "upper_mark_eV": -3.0}, "N 2p": {"electrons_per_atom": 3.5, "centre_eV": -3.75, "lower_mark_eV": -9.5, "upper_mark_eV": -0.5}}, "shares_within_0.3_eV_of_the_valence_band_top_percent": {"C 2p": 92, "N 2p": 7, "the rest": 1}, "shares_within_0.3_eV_of_the_conduction_band_bottom_percent": {"C 2p": 71, "N 2p": 26, "the rest": 3}, "shares_of_the_highest_filled_state_percent": {"C 2p": 92, "N 2p": 7, "the rest": 1}, "shares_of_the_lowest_empty_state_percent": {"C 2p": 73, "N 2p": 24, "the rest": 3}}, "structure": {"cell": {"a": 9.665, "b": 5.789, "c": 14.508, "beta": 92.24}, "sites": [["C", "2a", 0.0001, 0, 0.0678], ["C", "2a", 0.0642, 0.891, 0.1262], ["C", "2a", 0.079, 0.5683, 0.5766], ["C", "2a", 0.0762, 0.5528, 0.226], ["C", "2a", 0.1006, 0.3538, 0.6177], ["C", "2a", 0.1355, 0.7536, 0.1932], ["C", "2a", 0.1441, 0.4163, 0.2927], ["C", "2a", 0.1828, 0.735, 0.5825], ["C", "2a", 0.2268, 0.3033, 0.6622], ["C", "2a", 0.2668, 0.9041, 0.9015], ["C", "2a", 0.2735, 0.4767, 0.3303], ["C", "2a", 0.2718, 0.8143, 0.2265], ["C", "2a", 0.3073, 0.6881, 0.6296], ["C", "2a", 0.3241, 0.7278, 0.8505], ["C", "2a", 0.331, 0.47, 0.6682], ["C", "2a", 0.3371, 0.3429, 0.4015], ["C", "2a", 0.3405, 0.676, 0.295], ["C", "2a", 0.3486, 0.0831, 0.9371], ["C", "2a", 0.3882, 0.2284, 0.4636], ["C", "2a", 0.4516, 0.4046, 0.1264], ["C", "2a", 0.4662, 0.7276, 0.8349], ["C", "2a", 0.4654, 0.0412, 0.2159], ["C", "2a", 0.4682, 0.4102, 0.7104], ["C", "2a", 0.4904, 0.082, 0.9234], ["H", "2a", 0.019, 0.1074, 0.4589], ["H", "2a", 0.0262, 0.0031, 0.7997], ["H", "2a", 0.0189, 0.2254, 0.6148], ["H", "2a", 0.0525, 0.5988, 0.9847], ["H", "2a", 0.0942, 0.2613, 0.3166], ["H", "2a", 0.1673, 0.9025, 0.5504], ["H", "2a", 0.1575, 0.9008, 0.9153], ["H", "2a", 0.2453, 0.1353, 0.6935], ["H", "2a", 0.2584, 0.5884, 0.825], ["H", "2a", 0.3025, 0.2194, 0.9768], ["H", "2a", 0.341, 0.3985, 0.1359], ["H", "2a", 0.3876, 0.8186, 0.6348], ["H", "2a", 0.4383, 0.1375, 0.5198], ["H", "2a", 0.4445, 0.7186, 0.0478], ["N", "2a", 0.3367, 0.994, 0.1883], ["N", "2a", 0.4701, 0.7307, 0.3259]], "relaxed_in": "r²SCAN+rVV10", "starting_structure": "a measured one from the Crystallography Open Database"}, "ground_state": {"method": "r²SCAN+rVV10", "program": "our DFT code", "energy_above_hull_meV_per_atom": 302, "magnetic_order": "none"}, "notes_on_the_results": {"notes": ["The remaining notes are on the crystal's structure and ground state.", "Its volume ends 5% smaller than in the measured structure from which it began. The calculation leaves out thermal and zero-point expansion."]}, "run_times": {"this_property": ["Our DFT code, r²SCAN+rVV10 single point with density of states (80 atoms, 45 k-points, 240-point k-mesh for the density of states): 9.3 min on 16 vCPUs (Intel Xeon)."]}}